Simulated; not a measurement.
{"formula": "NiRh4Ir5", "space_group": "P4/mmm", "property": "plasma frequency and Fermi velocity", "method": {"name": "r²SCAN", "program": "The DFT code and BoltzTraP2 26.3.1", "known_error": "In our tests on 28 metals, its plasma frequencies missed the measured ones by 13% in the median and were mostly too high, most of all in the magnets Fe and FeSn, at 1.7 and 2.6 times the measured."}, "notes": ["BoltzTraP2 interpolated the bands from 6755 irreducible k-points. The sums over the Fermi surface are at 300 K, without spin–orbit coupling. The plasma frequency is Drude's, unscreened. All electrons are taken to have one mean free path λ, which isn't calculated. Correlations that make electrons heavier are left out."], "values": {"plasma_frequency_eV": 8.2, "rms_fermi_velocity_1e5_m_per_s": 5.83, "resistivity_times_mean_free_path_1e-16_ohm_m2": 4.51, "lowest_plasma_frequency_eV": 7.26, "highest_plasma_frequency_eV": 8.63, "resistivity_times_mean_free_path_along_best_axis_1e-16_ohm_m2": 4.06, "resistivity_times_mean_free_path_along_worst_axis_1e-16_ohm_m2": 5.78}, "structure": {"cell": {"a": 2.695, "c": 18.773}, "sites": [["Ni", "1a", 0, 0, 0], ["Rh", "2g", 0, 0, 0.1936], ["Rh", "2g", 0, 0, 0.398], ["Ir", "1d", 0.5, 0.5, 0.5], ["Ir", "2h", 0.5, 0.5, 0.092], ["Ir", "2h", 0.5, 0.5, 0.2957]], "relaxed_in": "r²SCAN", "starting_structure": "a calculated one from the Alexandria database"}, "ground_state": {"method": "r²SCAN", "program": "dft", "energy_above_hull_meV_per_atom": 26, "magnetic_order": "none"}, "notes_on_the_results": {"notes": ["The plasma frequency is 8.63 eV in the ab plane and 7.26 along c, with a root mean square of 8.20. On their own k-mesh, these sums have 1.03 states per eV and atom at the Fermi level.", "The resistivity times λ is 4.06 × 10⁻¹⁶ Ω m² in the ab plane and 5.78 along c, with a harmonic mean of 4.51."]}, "run_times": {"this_property": ["r²SCAN single point with band energies (10 atoms, 400 k-points, bands at 77 k-points): 13 s on 4 vCPUs (AMD EPYC).", "r²SCAN single point with band energies, 22 runs (10 atoms, 400 k-points): from 12 s (bands at 180 k-points) to 43 s (bands at 625 k-points) on 16 vCPUs, summing to 8.4 min.", "BoltzTraP2, band interpolation and Boltzmann transport, 5 runs (10 atoms, 23 bands): from 12 s (77 irreducible k-points) to 64 s (2,500 irreducible k-points) on 4 vCPUs (Intel Xeon), summing to 2.2 min.", "BoltzTraP2, band interpolation and Boltzmann transport (10 atoms, 23 bands, 6,755 irreducible k-points): 3.8 min on 32 vCPUs (Intel Xeon).", "Together these used 4.4 vCPU-hours."]}}